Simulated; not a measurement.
{"formula": "Y4NiTe2Se", "space_group": "P2/m", "property": "band gap", "method": {"name": "HSE06, without phonons or spin–orbit coupling", "program": "dft", "known_error": "In our tests HSE06 closed several narrow gaps, of up to 0.3 eV, and an optical one of 0.75 eV. A zero can also be false where the real crystal has a lower symmetry."}, "notes": ["The calculation keeps the crystal's symmetry, so it could miss a gap that needs orbitals or charges to order, or atoms to pair."], "values": {"band_gap_eV": 0.0, "band_gap_with_spin_orbit_eV": null}, "structure": {"cell": {"a": 7.327, "b": 4.052, "c": 7.42, "beta": 108.48}, "sites": [["Y", "2m", 0.2477, 0, 0.7788], ["Y", "2n", 0.215, 0.5, 0.2047], ["Ni", "1a", 0, 0, 0], ["Te", "1f", 0, 0.5, 0.5], ["Te", "1g", 0.5, 0, 0.5], ["Se", "1e", 0.5, 0.5, 0]], "relaxed_in": "r²SCAN+rVV10", "starting_structure": "a calculated one from the Alexandria database"}, "ground_state": {"method": "r²SCAN+rVV10", "program": "dft", "energy_above_hull_meV_per_atom": 47, "band_gap_eV": 0.0, "band_gap_with_spin_orbit_eV": 0.0, "magnetic_order": "none"}, "notes_on_the_results": {"notes": ["HSE06 with spin–orbit coupling wasn't run, since so plain a metal would have no gap with it either."]}, "run_times": {"this_property": ["HSE06 single point with band energies (8 atoms, 80 k-points, bands at 10 k-points): 35 s on 16 vCPUs (AMD EPYC).", "HSE06 single point (8 atoms, 80 k-points): 25 s on 16 vCPUs (AMD EPYC).", "Together these used 16 vCPU-minutes."]}}